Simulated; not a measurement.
{"formula": "SrTeSe2", "space_group": "Pm", "property": "orbital make-up of the electronic states", "method": {"name": "r²SCAN+rVV10, with Löwdin's projections of the states", "program": "our DFT code", "known_error": "In our tests on 61 crystals, our DFT code and VASP agreed within 0.05 eV on a centre and 1 point on a share nine times in ten, but another choice of orbitals often changes a share by 10 to 60% of itself, and typically moves a centre by 0.1 eV, or by 0.3 for an early metal's d and 0.7 for a metal's p."}, "notes": ["Our DFT code projects the states on free atoms' orbitals, made orthogonal by Löwdin's method, and our own script averages over energy, so counts and shares are approximate.", "A shell's centre is the mean energy of the middle 80% of its filled states, over all its element's atoms, and its marks are the means around their 10% and 90% points. Its count includes its share of the bonds, so a formally empty shell has one too.", "Energies are from the valence-band top, and states are counted down to −17 eV. A shell may have gaps between its marks, so its centre is a mean and needn't be a level. Weight in a distant band can pull a mark far out, and the centre too.", "The shares of the highest filled and the lowest empty state are means over any states that are degenerate with them. Those within 0.3 eV can differ, since a flatter band nearby can outweigh that state.", "The rest of the states lies in shells that aren't named, such as most elements' outer s, or in no orbital, as between the atoms. Most metals' empty p shells aren't projected on, so their neighbours' counts and shares take in part of that weight.", "The empty d shell of Sr is projected on for the shares, and not for the counts.", "The d shell of Sr is wide enough to take in part of the neighbours' states, so its weight in the filled states can be too high.", "These states are calculated without spin–orbit coupling, which would split Se 4p and Te 5p.", "The remaining notes are on the crystal's structure and ground state.", "Without spin–orbit coupling, a narrow gap in r²SCAN+rVV10 of a compound of Sb, Te, Hg or Tl can be too wide as well as too narrow."], "caution": "The crystal's structure or ground state is in some doubt; see the notes after the results.", "values": {"filled_shells": {"Te 5s": {"electrons_per_atom": 1.9, "centre_eV": -11.06, "lower_mark_eV": -13.9, "upper_mark_eV": -5.7}, "Te 5p": {"electrons_per_atom": 3.8, "centre_eV": -3.06, "lower_mark_eV": null, "upper_mark_eV": -0.5}, "Se 4p": {"electrons_per_atom": 4.8, "centre_eV": -2.49, "lower_mark_eV": -4.7, "upper_mark_eV": -1.0}}, "shares_within_0.3_eV_of_the_valence_band_top_percent": {"Te 5p": 47, "Se 4p": 42, "Sr 4d": 6, "Te 5s": 2, "the rest": 3}, "shares_within_0.3_eV_of_the_conduction_band_bottom_percent": {"Te 5p": 48, "Se 4p": 33, "Sr 4d": 6, "Te 5s": 2, "the rest": 11}, "shares_of_the_highest_filled_state_percent": {"Te 5p": 49, "Se 4p": 41, "Sr 4d": 5, "Te 5s": 2, "the rest": 3}, "shares_of_the_lowest_empty_state_percent": {"Te 5p": 52, "Se 4p": 31, "Sr 4d": 5, "Te 5s": 2, "the rest": 11}}, "structure": {"cell": {"a": 4.335, "b": 7.756, "c": 7.356, "beta": 95.55}, "sites": [["Sr", "1a", 0, 0, 0], ["Sr", "1b", 0.0486, 0.5, 0.321], ["Te", "1a", 0.4079, 0, 0.6142], ["Te", "1b", 0.3525, 0.5, 0.9188], ["Se", "2c", 0.0202, 0.2508, 0.6583], ["Se", "2c", 0.5306, 0.2515, 0.1631]], "relaxed_in": "r²SCAN+rVV10", "starting_structure": "a calculated one from the Alexandria database"}, "ground_state": {"method": "r²SCAN+rVV10", "program": "our DFT code", "energy_above_hull_meV_per_atom": 62, "magnetic_order": "none"}, "notes_on_the_results": {"notes": ["Part of Te 5p lies far down, among the s bands, which pull its lower mark down to −6.8 eV, so that isn't given as a value.", "The remaining notes are on the crystal's structure and ground state.", "The crystal's relaxation moved far from the starting structure.", "The crystal's relaxation began in space group P1 with 8 atoms in the primitive cell, and ended within 0.03 Å of the higher symmetry of space group Pm."]}, "run_times": {"this_property": ["Our DFT code, r²SCAN+rVV10 single point with density of states, 2 runs (8 atoms, 112 k-points, 728-point k-mesh for the density of states): 54 to 57 s each on 16 vCPUs (AMD EPYC).", "Of these, the runs added for the analysis of the shells (methods run: r²SCAN+rVV10) used 14 vCPU-minutes.", "Of these, the runs added for the analysis of the band edges (methods run: r²SCAN+rVV10) used 15 vCPU-minutes.", "A calculation may also rest on runs that weren't added for it."]}}